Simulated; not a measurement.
{"formula": "KAg2PSeS3", "space_group": "Cm", "property": "refractive index and optical absorption", "method": {"name": "r²SCAN by independent particles, moved to HSE06's gap, without excitons, local fields, phonons or spin–orbit coupling", "program": "dft", "known_error": "In our tests on 54 crystals with direct gaps over 1.2 eV, it missed the refractive index measured below the gap by 3% on average, while Abbe numbers were about a quarter too high, and absorption near the edge was often only half the measured."}, "notes": ["Local fields, which are strong in a molecule or a molecular ion, would lower the index most along its bonds, and can halve the birefringence.", "The onsets share the error of HSE06's gap. In our tests on 80 compounds of Cu or Ag, HSE06 missed the measured gap by 0.35 eV on average, and was usually too narrow.", "Coordinates of k are in the reciprocal axes of the conventional cell.", "The remaining notes are on the crystal's structure and ground state.", "r²SCAN puts Cu's and Ag's filled d levels too high, so such a compound's gap is typically 0.6 to 1.1 eV too narrow, and can close."], "values": {"refractive_index_at_long_wavelengths": 2.35, "electronic_permittivity": 5.52, "refractive_index_at_589_nm": 2.49, "refractive_index_at_589_nm_by_polarisation": {"at 15° from a": 2.37, "along b": 2.54, "at 55° from c": 2.56}, "birefringence_at_long_wavelengths": 0.162, "birefringence_at_589_nm": 0.191, "abbe_number": null, "onset_of_direct_absorption_at_1_per_μm_eV": 3.15, "onset_above_band_gap_eV": 1.14, "onset_of_direct_absorption_at_10_per_μm_eV": 3.4, "direct_absorption_at_589_nm_per_μm": 0, "efficiency_of_an_ideal_solar_cell_0.5_μm_thick_by_direct_absorption_percent": 2.3}, "structure": {"cell": {"a": 8.344, "b": 9.455, "c": 6.259, "beta": 130.37}, "sites": [["K", "2a", 0, 0, 0], ["Ag", "4b", -0.003, 0.2559, 0.4789], ["P", "2a", 0.4802, 0, 0.9673], ["Se", "2a", 0.8163, 0, 0.3566], ["S", "2a", 0.452, 0, 0.6159], ["S", "4b", 0.345, 0.1804, 0.9708]], "relaxed_in": "r²SCAN", "starting_structure": "a calculated one from the Open Quantum Materials Database"}, "ground_state": {"method": "r²SCAN", "program": "dft", "energy_above_hull_meV_per_atom": 4, "magnetic_order": "none"}, "notes_on_the_results": {"notes": ["Every transition is moved up by 0.69 eV, which makes the least direct gap 2.54 eV, as in HSE06. The band gap in HSE06 is 2.01 eV, and without phonons nothing is absorbed between the two.", "The transition across r²SCAN's least direct gap, at the zone-boundary point k = (1, 0, −0.5), is forbidden or nearly so: its Kane energy 2|p|²/m is under 0.01 eV. The first transition at that point whose mean Kane energy is 1 eV or more lies 1.36 eV higher.", "Direct absorption that is under 1 per μm, but can still matter in a thick piece, begins at the least direct gap of 2.54 eV.", "Some polarisation reaches 1 per μm at 3.10 eV, and at 3.23 eV all of them do, a spread of 0.12 eV. The first polarisation lies at 9° from a and the last nearly perpendicular to the ab plane, 86° apart.", "Up to 10 eV, the mean ε₂, smoothed by 0.1 eV, has peaks of 6.4 at 4.7 eV, 6.9 at 5.9 eV and 6.7 at 8.6 eV.", "The mean index rises by 0.1293 from 656 to 486 nm, for an Abbe number of 11.5, which doesn't count, since the crystal absorbs at or near those wavelengths.", "Sunlight (AM1.5G) offers 14.3 mA/cm² above the band gap of 2.01 eV, of which a film 500 nm thick on a mirror, with no reflection at its front, absorbs 1.5 by direct transitions. With only the radiative loss of a perfect absorber with that gap, a film's efficiency would be 2.3%. With so indirect a gap a real film also absorbs with a phonon's help, as silicon does, and could be far more efficient."]}, "run_times": {"this_property": ["HSE06 single point with band energies (8 atoms, 90 k-points, bands at 3 k-points): 29 s on 16 vCPUs (Intel Xeon).", "r²SCAN single point with independent-particle optics (8 atoms, 90 k-points, 79 bands, k·p interpolation between the k-points): 63 s on 4 vCPUs (Intel Xeon).", "r²SCAN single point with independent-particle optics (8 atoms, 90 k-points, 1 k-point for the optics, 15 empty bands): 22 s on 4 vCPUs (Intel Xeon).", "Together these used 13 vCPU-minutes."]}}